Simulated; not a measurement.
{"formula": "Ag2SiSe3", "space_group": "P2_1/c", "property": "point defect", "of": {"defect": "P on Si's site"}, "method": {"name": "DD-RSH-CAM supercell at one k-point, with the atoms held where r²SCAN left them after a search in PBEsol, and corrected for its size", "program": "VASP 6.6.1, with our DFT code for the band gap and the permittivities, and pydefect 0.10.1 for the correction", "known_error": "Seventeen donors' levels were 0.19 eV from measured ones on average, but the six deeper than 0.1 eV were 0.4 off and the worst 1.7."}, "notes": ["Charges from +1 to −1 were calculated, in a supercell of 48 atoms whose images lie 9.8 Å apart. There, at one mean-value k-point, away from Γ, VASP relaxed twelve defect structures with PBEsol, and then, with r²SCAN, the best at each charge that the defect held. A relaxation stops, often at its first step in the second functional, once it is predicted to gain under 4 meV more in the first or 8 meV in the second, and that gain is counted. One that runs out of steps may have up to 50 meV left. The size correction (after Kumagai and Oba) uses a static permittivity of 10.3 to 12.2 by axis.", "Only the nearest neighbours are listed, so longer bonds may be left out.", "The remaining notes are on the crystal's structure and ground state.", "r²SCAN puts Cu's and Ag's filled d levels too high, so such a compound's gap is typically 0.6 to 1.1 eV too narrow, and can close."], "caution": "Some of these results are doubtful; see the notes after them.", "values": {"host_band_gap_eV": 2.16, "stable_charges": null, "transition_levels": [{"charges": "+1/-1", "above_valence_band_eV": null, "below_conduction_band_eV": null}]}, "structure": {"cell": {"a": 6.865, "b": 6.967, "c": 13.838, "beta": 117.86}, "sites": [["Ag", "4e", 0.013, 0.1344, 0.3654], ["Ag", "4e", 0.266, 0.5412, 0.7605], ["Si", "4e", 0.341, 0.6551, 0.4993], ["Se", "4e", 0.0387, 0.7473, 0.8476], ["Se", "4e", 0.3448, 0.1772, 0.0239], ["Se", "4e", 0.3874, 0.6964, 0.1523]], "relaxed_in": "r²SCAN", "starting_structure": "a guess, made by putting other elements into another crystal's structure, and relaxing or resizing it with learned potentials"}, "ground_state": {"method": "r²SCAN", "program": "our DFT code", "energy_above_hull_meV_per_atom": 18, "magnetic_order": "none"}, "notes_on_the_results": {"notes": ["VASP then ran DD-RSH-CAM on two of the defect's structures and on the perfect cell, with the atoms held. Those are the states that were stable in r²SCAN or might become so, and the hybrid hasn't tested any other charge. The valence-band top is the perfect cell's highest level, moved by r²SCAN's step from its k-point to the true top, and the gap of 2.2 eV is DD-RSH-CAM's by our DFT code. DD-RSH-CAM's share of exact exchange falls from 100% at short range to 14% at long range, which is the inverse of the crystal's electronic permittivity, and is half way between at 0.4 Å.", "As the Fermi level rises through the gap, the defect's charge seems to go from +1 to −1. (+1/−1) isn't settled: at a charge of 0, the search for a trapped electron found only one that has at most a quarter of its orbital on any one atom, and whose depth this method can't give. Such a carrier can still be a small polaron that one atom shares with its neighbours. By r²SCAN or r²SCAN+rVV10, with the self-interaction taken out, most that we examined had over two thirds of their orbital on seven atoms. Whatever that state's energy, the charges +1 and −1 cross 1.24 eV above the valence-band top and 0.93 eV below the conduction-band bottom, so the donor level is at least that deep. The charge of −1 may not be stable at all, since the state at a charge of 0 may lie lower.", "Counting from the valence-band top, the study from r²SCAN's energies, in HSE06's gap of 1.7 eV, has (+1/−1) unsettled at 0.90 eV.", "At a charge of +1, it has 4 Se at 2.20 to 2.30 Å, where Si had 4 Se at 2.24 to 2.34 Å. At a charge of −1, it has 3 Se at 2.23 to 2.35 Å, where Si had 4 Se at 2.24 to 2.34 Å (of which 1 Se is now 4.12 Å away), and lies 1.4 Å off the site, and one Ag atom has moved 1.0 Å towards the defect's site.", "The remaining notes are on the crystal's structure and ground state.", "An estimate puts this formula's other structure higher. It rests on a stored DFT result in our DFT code's r²SCAN+rVV10, shifted by a fit to the scale of our DFT code's r²SCAN. Only the shift depends on a structure that a learned potential relaxed."]}, "run_times": {"this_property": ["Our DFT code, r²SCAN DFPT permittivity and Born charges with their ground state (24 atoms, 48 k-points, further k-points of its own for the field's response): 5.1 min on 16 vCPUs (AMD EPYC).", "Our DFT code, RPA@r²SCAN dielectric matrix at one q-point with its ground state (24 atoms, 2 k-points, 2,441 empty bands, 100 eV screening cutoff): 2.7 min on 16 vCPUs (AMD EPYC).", "Our DFT code, DD-RSH-CAM single point (24 atoms, 36 k-points): 8.2 min on 32 vCPUs (AMD EPYC).", "Our DFT code, DD-RSH-CAM's screened stand-in single point with band energies (24 atoms, 36 k-points, bands at 3 k-points): 12 min on 32 vCPUs (AMD EPYC).", "Our DFT code, r²SCAN single point (24 atoms, 18 k-points): 22 s on 4 vCPUs (AMD EPYC).", "Our DFT code, HSE06 single point with band energies (24 atoms, 36 k-points, bands at 3 k-points): 8.3 min on 32 vCPUs (AMD EPYC).", "Our DFT code, r²SCAN single point with band energies (24 atoms, 36 k-points, bands at 4 k-points): 13 s on 16 vCPUs (AMD EPYC).", "Our DFT code, r²SCAN DFPT Γ-point phonons, permittivity and Born charges with their ground state (24 atoms, 48 k-points, further k-points of its own for the field's response): 8.9 min on 16 vCPUs (AMD EPYC).", "pydefect, finite-size charge corrections, 21 runs: 2 to 4 s each on 4 vCPUs, summing to 59 s.", "Its runs, timed or not, include those on the perfect crystal, and the semilocal search for the defect's structures."]}}